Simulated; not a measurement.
{"material": "amorphous SiO₂/largely crystalline HfO₂ with an oxide layer of 50% Gd and 50% Sc, at 3.6×10¹⁴ cations/cm²", "family": "thinner and thicker dipole layers between amorphous silica and largely crystalline hafnia", "design": {"dopant": "Gd", "codopant": "Sc", "share": 50, "cations": 4}, "added_cations_1e14_per_cm2": {"Gd": 1.81, "Sc": 1.81}, "method": "Learned potentials made this structure. NEP89 quenched the two films, and PET-MAD relaxed them, and then, with every mass set to 25 u, melted the middle of the stack at 5000 K, held it at 3200 K for 4.5 ps, cooled it to 1400 K in 9 ps and then to 100 K, and relaxed it. r²SCAN in VASP at 420 eV (PAW, Γ point, dipole correction) then relaxed it for up to 12 steps, towards 0.12 eV/Å. Atoms tagged 0 stayed where the potentials put them, and those tagged 2 moved as one body. A threshold shift is the vacuum step of a blank, which is the same stack with a layer of HfO₂, less this stack's. The learned potential is poor for open 4f shells, so it melted Y in place of Gd, and only the DFT relaxation tells the two apart. There Gd is trivalent, with its 4f electrons held in the core, so their levels are left out of the gap. Our DFT code has no PAW file of Eu, Gd or Yb with 4f in the core, so VASP calculated these cells. The undoped ones are our DFT code's. The blank's layer has as many cations as this one. What HSE06 adds to the blank is taken from a blank with eight. No cell was tested for whether bonds still join the silica to the hafnia.", "check_against_measurements": "At this dose the method failed its check. With La, Al and Y, mean shifts from the blank were 0.165 V off, where predicting no shift gives 0.166, though the three came out in the measured order. From the stack with no layer, which wasn't the check's zero, they were 0.05 V off. The measured values were interpolated or scaled from other doses, and the other elements and quantities are unchecked at this one. Measured with Gd alone, in other stacks: about −0.35 V from a cap of unknown dose, though +0.11 V without the gate's silicon overlayer (Caraveo-Frescas et al., Applied Physics Letters, 2012). Measured with Sc alone, in other stacks: −0.05 V for a whole film of its oxide, with fixed charge taken out (Adachi et al., ECS Transactions 11(4), 157, 2007).", "limits": "There is no silicon channel, gate metal or fixed charge, and the layer was put at the interface by hand. The potentials have no explicit long-range electrostatics. PET-MAD's energies favour large dipoles more than r²SCAN's do, so it probably exaggerates differences between layers. The slab's free faces can set its gap. The melt's height is fixed by an assumed volume for each oxide, which the added thickness mostly repeats.", "note": "This is one small glass. Its step scatters from glass to glass by 0.6 to 1.2 V, depending on the layer, so only the mean of many is a prediction. A state's shares are of its weight inside VASP's PAW spheres, and another division would give other shares.", "zero_of_the_shifts": "The blank only adds HfO₂ to HfO₂, which should shift nothing, yet its vacuum step lies 0.21 ± 0.05 V from that of the stack with no layer, for an unknown cause. So the zero of these shifts is unsure by about that much, and those from the blank were mostly more negative than the measured ones. This layer's mean shift is negative from the blank and positive from the stack with no layer, so the calculation doesn't show which way it moves a threshold.", "threshold_shift_of_all_cells_V": {"mean": -0.132, "standard_error": 0.083, "cells": 128, "mean_from_the_stack_with_no_layer": 0.081}, "r2SCAN": {"vacuum_step_hafnia_less_silica_eV": -0.9, "slab_gap_eV": 4.094, "highest_filled_state_shares": {"O": 0.94, "Si": 0.0, "Hf": 0.06, "Gd": 0.0, "Sc": 0.0}, "lowest_empty_state_shares": {"O": 0.15, "Si": 0.0, "Hf": 0.85, "Gd": 0.0, "Sc": 0.0}, "threshold_shift_V": 0.215, "largest_force_left_eV_per_angstrom": 0.079, "dopants": {"Gd": {"effective_coordination_number": 4.46, "oxygen_bond_angstrom": 2.267, "share_of_its_oxygens_on_Si": 0.44, "share_of_its_oxygens_on_Hf": 0.56}, "Sc": {"effective_coordination_number": 4.16, "oxygen_bond_angstrom": 2.04, "share_of_its_oxygens_on_Si": 0.56, "share_of_its_oxygens_on_Hf": 0.56}}, "Si_O_Si_bridges": 42, "oxygens_on_one_Si": 12, "O_O_bonds": 0}, "structure_from_the_learned_potentials": {"cell_angstrom": [10.5, 10.5, 28.0], "elements": "O O O Si O Si Si Si O O O O O O Si O Si Si O O O O O O Si O Si O O Si Si Si O Si O O O Si Si O O O O O O O O Si O O O Si O Si O O O O O O Si O Si O Si O Si O Si O Si O O O O O O O Hf O O O O O O Hf Hf Hf O Hf O Hf O O Hf O O O O O O O O O O Hf O O Hf O O O O Hf O Hf Hf O O O O Hf O Hf O O Hf O O O Hf Hf O O Hf Hf Hf Hf O Hf Hf O O Hf Gd Gd O O Sc Sc O O O O", "tags": "1010001111111110011110001100010101011111001110111010111000000010011100001121121121221222111112221212112112221122111122222121122111112122222122211111111111", "positions_angstrom": [[9.495, 7.92, 14.97], [4.009, 0.845, 5.858], [4.645, 1.654, 10.844], [4.506, 9.771, 5.973], [3.148, 3.468, 6.325], [2.521, 4.906, 6.922], [3.942, 4.613, 9.727], [8.645, 4.702, 9.922], [4.918, 1.502, 15.17], [8.577, 6.472, 12.934], [0.176, 0.219, 12.357], [1.477, 7.833, 9.747], [3.007, 3.669, 10.722], [7.309, 0.232, 14.604], [5.299, 2.793, 14.232], [4.399, 2.02, 8.218], [7.486, 9.611, 6.164], [5.298, 2.223, 9.499], [6.023, 10.084, 12.429], [9.524, 1.671, 14.711], [8.652, 0.699, 10.933], [7.993, 0.663, 6.023], [10.472, 0.589, 6.408], [8.596, 8.468, 5.75], [8.241, 1.758, 9.758], [7.268, 5.592, 10.005], [9.773, 7.464, 6.306], [3.448, 8.718, 5.262], [9.188, 4.302, 8.435], [6.294, 9.724, 13.951], [3.411, 1.947, 6.921], [9.888, 5.586, 12.46], [0.634, 7.739, 5.416], [1.701, 0.086, 13.012], [2.069, 1.305, 7.579], [8.669, 9.168, 12.758], [9.713, 4.12, 13.068], [9.48, 9.931, 11.59], [3.484, 2.364, 11.716], [8.411, 3.185, 10.559], [2.666, 6.396, 6.214], [0.243, 10.16, 8.803], [9.676, 8.749, 10.5], [5.353, 3.844, 9.542], [2.423, 1.178, 11.983], [9.349, 5.873, 6.233], [5.844, 9.778, 9.909], [5.43, 9.086, 11.309], [3.901, 8.778, 11.423], [8.902, 1.745, 8.301], [6.724, 1.586, 9.321], [9.834, 4.478, 6.947], [4.466, 5.918, 10.594], [8.494, 7.862, 13.703], [9.766, 5.453, 10.806], [1.863, 9.152, 7.102], [10.144, 7.732, 7.883], [6.03, 9.548, 5.392], [9.42, 3.087, 6.142], [0.948, 4.583, 7.096], [9.185, 1.55, 6.701], [3.348, 5.159, 8.279], [5.997, 6.572, 10.247], [7.209, 9.273, 7.727], [2.166, 7.961, 5.988], [6.766, 2.806, 13.584], [0.171, 8.556, 9.207], [4.891, 9.303, 14.687], [1.078, 0.036, 7.463], [4.611, 9.432, 7.571], [5.838, 8.989, 8.525], [5.655, 7.423, 8.914], [0.28, 1.221, 19.127], [0.714, 6.445, 12.842], [1.642, 4.411, 22.686], [2.422, 5.848, 14.948], [2.581, 5.144, 17.99], [4.081, 0.902, 22.736], [8.777, 0.44, 15.97], [5.786, 0.835, 19.063], [1.677, 2.665, 20.729], [8.129, 1.586, 17.448], [1.641, 0.911, 22.682], [6.894, 7.906, 22.687], [5.567, 7.716, 19.105], [5.519, 4.405, 21.213], [0.27, 4.408, 21.21], [8.187, 6.154, 22.31], [0.725, 7.268, 16.784], [3.494, 4.777, 16.129], [7.507, 9.266, 16.765], [2.028, 2.311, 18.358], [8.059, 8.021, 18.886], [4.084, 4.404, 22.737], [5.518, 0.904, 21.214], [9.331, 0.907, 22.738], [4.108, 2.959, 13.083], [1.679, 9.656, 20.728], [2.536, 0.471, 17.623], [9.334, 4.406, 22.736], [7.216, 6.687, 16.779], [0.199, 8.025, 19.077], [9.65, 2.659, 20.92], [5.112, 4.075, 15.236], [2.423, 8.893, 15.988], [8.185, 9.654, 22.312], [9.655, 9.659, 20.923], [4.402, 2.654, 20.923], [5.78, 7.93, 16.097], [1.819, 8.937, 13.112], [6.929, 6.157, 20.727], [9.653, 6.157, 20.917], [0.317, 4.267, 19.183], [3.58, 0.097, 15.801], [9.396, 6.003, 17.937], [4.05, 6.372, 18.742], [8.184, 2.656, 22.313], [4.403, 9.653, 20.92], [6.93, 9.651, 20.729], [6.893, 4.408, 22.683], [1.643, 7.905, 22.68], [6.553, 9.495, 18.6], [1.68, 6.153, 20.724], [7.48, 5.958, 18.669], [2.665, 7.724, 18.669], [4.404, 6.154, 20.92], [0.268, 0.91, 21.213], [4.548, 6.424, 16.748], [10.16, 9.75, 16.964], [5.501, 4.775, 19.001], [1.504, 9.156, 17.791], [9.575, 2.737, 18.436], [9.335, 7.904, 22.733], [0.612, 2.804, 17.141], [0.27, 7.905, 21.208], [5.522, 7.903, 21.213], [2.934, 6.153, 22.309], [2.933, 2.656, 22.311], [4.083, 7.903, 22.737], [0.852, 6.161, 18.529], [2.935, 9.653, 22.311], [6.927, 2.654, 20.73], [6.89, 0.905, 22.683], [9.163, 7.898, 17.155], [2.362, 7.386, 11.562], [6.035, 2.74, 18.072], [2.194, 0.619, 14.464], [3.723, 2.945, 17.42], [8.665, 2.501, 13.202], [1.305, 7.498, 14.807], [6.927, 8.146, 14.232], [7.915, 3.97, 18.475], [5.003, 9.379, 17.217], [6.275, 7.653, 11.415]]}, "structure_after_r2SCAN": {"cell_angstrom": [10.5, 10.5, 28.0], "elements": "O O O Si O Si Si Si O O O O O O Si O Si Si O O O O O O Si O Si O O Si Si Si O Si O O O Si Si O O O O O O O O Si O O O Si O Si O O O O O O Si O Si O Si O Si O Si O Si O O O O O O O Hf O O O O O O Hf Hf Hf O Hf O Hf O O Hf O O O O O O O O O O Hf O O Hf O O O O Hf O Hf Hf O O O O Hf O Hf O O Hf O O O Hf Hf O O Hf Hf Hf Hf O Hf Hf O O Hf Gd Gd O O Sc Sc O O O O", "tags": "1010001111111110011110001100010101011111001110111010111000000010011100001121121121221222111112221212112112221122111122222121122111112122222122211111111111", "positions_angstrom": [[9.196, 8.168, 14.962], [4.009, 0.845, 5.858], [4.648, 1.801, 10.891], [4.506, 9.771, 5.973], [3.148, 3.468, 6.325], [2.521, 4.906, 6.922], [3.926, 4.678, 9.732], [8.616, 4.753, 9.911], [4.768, 1.957, 15.421], [8.29, 6.659, 12.925], [0.089, 0.308, 12.303], [1.425, 7.832, 9.806], [2.96, 3.764, 10.711], [7.164, 0.614, 14.406], [5.071, 3.154, 14.324], [4.399, 2.02, 8.218], [7.486, 9.611, 6.164], [5.274, 2.286, 9.5], [5.896, 10.261, 12.314], [9.36, 2.004, 14.705], [8.569, 0.73, 10.864], [7.993, 0.663, 6.023], [10.472, 0.589, 6.408], [8.596, 8.468, 5.75], [8.209, 1.813, 9.734], [7.228, 5.623, 10.012], [9.773, 7.464, 6.306], [3.448, 8.718, 5.262], [9.188, 4.302, 8.435], [6.126, 10.06, 13.861], [3.411, 1.947, 6.921], [9.649, 5.828, 12.469], [0.634, 7.739, 5.416], [1.612, 0.266, 12.947], [2.069, 1.305, 7.579], [8.51, 9.323, 12.706], [9.519, 4.373, 13.108], [9.394, 10.007, 11.553], [3.423, 2.475, 11.709], [8.38, 3.239, 10.56], [2.666, 6.396, 6.214], [0.243, 10.16, 8.803], [9.619, 8.792, 10.498], [5.325, 3.904, 9.514], [2.352, 1.279, 11.865], [9.349, 5.873, 6.233], [5.782, 9.831, 9.868], [5.343, 9.168, 11.272], [3.82, 8.842, 11.413], [8.902, 1.745, 8.301], [6.698, 1.669, 9.283], [9.834, 4.478, 6.947], [4.459, 5.961, 10.617], [8.228, 8.07, 13.676], [9.665, 5.581, 10.816], [1.863, 9.152, 7.102], [10.144, 7.732, 7.883], [6.03, 9.548, 5.392], [9.42, 3.087, 6.142], [0.948, 4.583, 7.096], [9.185, 1.55, 6.701], [3.348, 5.159, 8.279], [5.975, 6.618, 10.276], [7.209, 9.273, 7.727], [2.166, 7.961, 5.988], [6.542, 3.216, 13.689], [0.136, 8.562, 9.227], [4.71, 9.787, 14.632], [1.078, 0.036, 7.463], [4.611, 9.432, 7.571], [5.838, 8.989, 8.525], [5.655, 7.423, 8.914], [-0.122, 1.732, 19.03], [0.399, 6.779, 12.855], [1.236, 4.934, 22.579], [2.178, 6.261, 14.805], [2.232, 5.701, 17.894], [3.675, 1.425, 22.629], [8.467, 0.869, 15.935], [5.419, 1.333, 18.963], [1.271, 3.188, 20.622], [7.792, 2.08, 17.348], [1.235, 1.434, 22.575], [6.487, 8.429, 22.58], [5.199, 8.241, 19.017], [5.112, 4.928, 21.106], [-0.136, 4.931, 21.103], [7.78, 6.677, 22.203], [0.425, 7.737, 16.754], [3.173, 5.239, 16.085], [7.162, 9.733, 16.666], [1.616, 2.781, 18.278], [7.692, 8.527, 18.804], [3.677, 4.927, 22.63], [5.112, 1.426, 21.107], [8.925, 1.43, 22.631], [3.934, 3.076, 13.12], [1.273, 10.179, 20.621], [2.182, 0.953, 17.549], [8.928, 4.929, 22.629], [6.879, 7.152, 16.732], [-0.177, 8.527, 18.986], [9.244, 3.182, 20.813], [4.781, 4.505, 15.208], [2.16, 9.327, 15.987], [7.779, 10.177, 22.205], [9.249, 10.182, 20.816], [3.996, 3.177, 20.816], [5.475, 8.376, 16.031], [1.766, 9.131, 13.128], [6.522, 6.68, 20.62], [9.247, 6.68, 20.81], [-0.042, 4.762, 19.092], [3.341, 0.501, 15.826], [9.05, 6.502, 17.898], [3.71, 6.894, 18.643], [7.778, 3.179, 22.206], [3.997, 10.176, 20.813], [6.523, 10.174, 20.622], [6.487, 4.931, 22.576], [1.237, 8.428, 22.573], [6.21, 9.999, 18.516], [1.273, 6.676, 20.617], [7.131, 6.455, 18.606], [2.318, 8.236, 18.659], [3.997, 6.677, 20.813], [-0.139, 1.433, 21.106], [4.213, 6.908, 16.655], [9.84, 10.191, 16.867], [5.122, 5.294, 18.9], [1.182, 9.626, 17.744], [9.188, 3.261, 18.344], [8.929, 8.427, 22.626], [0.223, 3.314, 17.061], [-0.136, 8.428, 21.101], [5.115, 8.426, 21.106], [2.528, 6.676, 22.202], [2.527, 3.178, 22.204], [3.677, 8.426, 22.63], [0.508, 6.654, 18.474], [2.528, 10.176, 22.204], [6.521, 3.177, 20.623], [6.484, 1.428, 22.576], [8.843, 8.353, 17.098], [2.28, 7.426, 11.677], [5.66, 3.215, 17.89], [2.068, 0.926, 14.358], [3.281, 3.46, 17.349], [8.414, 2.789, 13.234], [1.025, 7.892, 14.781], [6.674, 8.461, 14.195], [7.548, 4.479, 18.401], [4.67, 9.836, 17.143], [6.209, 7.748, 11.412]]}, "run_times": ["melt and quench of 2 cells with the learned potential PET-MAD, 64 runs (154 atoms): 2,725 to 5,747 s each on 4 vCPUs (AMD EPYC, Intel Xeon).", "r²SCAN relaxation in VASP, 128 runs (154 atoms): 889 to 4,118 s each on 16 vCPUs (AMD EPYC, Intel Xeon).", "HSE06 single point in VASP, 4 runs (154 atoms): 1,072 to 1,148 s each on 16 vCPUs (AMD EPYC, Intel Xeon)."]}